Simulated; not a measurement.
{"fragment": "NO", "formula": "NO", "face": "θ-CuAl₂(101)", "about": "Part of a network of reactions for the thermal atomic layer deposition of CuAl2 on itself. The slab was cut from the crystal at rev-vdW-DF2's lattice (a = 6.044, c = 4.870 Å), and is 6.3 Å thick, with its lowest 42% of atoms held and Al and Cu outermost. In rev-vdW-DF2 its surface energy is 20% above that of the lowest face that was tried, (001), at chemical potentials midway between those of the film's equilibria with its two neighbouring solids. In rev-vdW-DF2's tests of this slab with Cl, CO and an adatom, a finer k-mesh than the energies' moved an energy of adsorption by up to 0.03 eV (2.5%), a wider cell (where the site was the same) by 0.01 eV (1.1%), and more held layers by 0.11 eV (10.4%), where the percentages are of those energies' mean size. By rev-vdW-DF2's static energies this ending would take up more Al even at the film's Al-poor limit, so a lone fragment here binds to a face that would probably be partly covered. The film is taken to be this form of the crystal, though it may grow in another, or be amorphous.", "method": "Plane-wave PAW DFT. rev-vdW-DF2 made the structures and vibrations, from starts that learned potentials proposed, and r²SCAN+rVV10, optB88-vdW and RPBE are single points on those structures. optB88-vdW is close kin to rev-vdW-DF2, so their agreement shows little, and RPBE has no dispersion, so it binds large fragments too weakly. A star marks what is adsorbed. Each fragment is alone in its cell on a clean face, where a film that grows is crowded and rough. Energies are electronic, with no zero-point energy unless they say so. The slab is Al48Cu24, with its lowest 30 atoms held, in a cell of 1.41 nm² by 20 Å, with a dipole correction. Its k-mesh is 2×2 shifted for structures and 3×3 shifted for energies, which are extrapolated from a Gaussian smearing of 0.2 eV. Each energy had a search for lower electronic states. rev-vdW-DF2's also tested for a magnet, and the other methods have spin only where it found one. Free molecules and solids were relaxed in rev-vdW-DF2 too, in cells and meshes of their own, and each method has one cutoff for them and the slab. Atoms count as bonded within 1.22 times the sum of their covalent radii plus 0.1 Å, and hollows of different stacking aren't told apart. Wavenumbers are with the slab held still, so by the reduced mass the stretch of a bond to one of its atoms is too low, by up to about half where that atom is much the lighter.", "search": "The learned potential PET-MAD relaxed 40 starts, which were made by docking it at random sites. It then tried 16 changes to the lowest. Another learned potential relaxed 48 more starts. DFT relaxed 2 of the proposed structures.", "known_errors": ["Against 9 binding energies of H, O and small molecules on Ru, Rh and Ir, derived from measurements, the mean absolute error was 0.33 eV (29% of the mean size) in rev-vdW-DF2, 0.49 (43%) in r²SCAN+rVV10, 0.33 (29%) in optB88-vdW and 0.29 (25%) in RPBE. In rev-vdW-DF2, all of them were too strong. RPBE's error is mostly that of NH₃ and two alkanes, which it binds too weakly or not at all. In rev-vdW-DF2, 7 differences between them of over 0.2 eV (0.61 on average) were 25% off, and 100% had the right sign. So rev-vdW-DF2 missed our pass mark (0.2 eV and 25%, with differences under 50% off and 85% right in sign). Trends between faces are barely tested. No measured case had a halogen, a precursor or a large ligand, or was on Mo or a compound.", "A random 75 early fragments were searched again, about three times as hard and from another seed. In rev-vdW-DF2 that found a state over 0.1 eV lower (3% of a mean formation energy) in 6 of them, by at most 0.8 eV. The larger ones among them had had about 50 to 65 starts on PET-MAD, where later ones have 112."], "first_starts_that_became_something_else_on_PET-MAD": {"N* + O*": 2}, "adsorption_energy_eV": {"reaction": "NO(g) → NO*", "unpaired_electrons_in_the_gas": 1, "rev-vdW-DF2": -3.11, "r²SCAN+rVV10": -3.08, "optB88-vdW": -3.24, "RPBE": -2.15, "range": "1.09 eV, 38% of their mean size (0.16 eV without RPBE)", "signs": "agree"}, "formation_energy_eV": {"reaction": "NH3(g) + H2O(g) → NO* + 2.5 H2(g)", "rev-vdW-DF2": 1.1, "r²SCAN+rVV10": 1.38, "optB88-vdW": 0.85, "RPBE": 1.94, "range": "1.09 eV, 83% of their mean size (0.53 eV without RPBE)", "signs": "agree"}, "desorption": {"about": "Whole, by detailed balance with an ideal gas, assuming that every collision sticks with no barrier, on 15 sites a nm². It may react sooner. The adsorbate's atoms vibrate harmonically on a rigid slab, with imaginary modes and those under 50 cm⁻¹ raised to that, which understates the entropy of what is loosely bound.", "°C": [200, 300, 400], "rev-vdW-DF2_zero_point_change_on_adsorbing_eV": 0.04, "free_energy_of_adsorption_at_10_Pa_eV": {"rev-vdW-DF2": [-1.85, -1.59, -1.34], "r²SCAN+rVV10": [-1.82, -1.56, -1.3], "optB88-vdW": [-1.99, -1.73, -1.47], "RPBE": [-0.9, -0.64, -0.38]}, "log10_rate_constant_per_s": {"rev-vdW-DF2": [-15.6, -9.9, -5.9], "r²SCAN+rVV10": [-15.2, -9.6, -5.7], "optB88-vdW": [-17.0, -11.1, -6.9], "RPBE": [-5.4, -1.5, 1.3], "range": [11.6, 9.6, 8.2], "range_without_RPBE": [1.8, 1.5, 1.2]}}, "in_rev-vdW-DF2": {"bonded": "N to 3 Al; O to 1 Al and 1 Cu", "bonds_to_the_slab_Å": {"N1–Al(s)": [1.93, 1.97, 2.0], "O2–Al(s)": [1.84], "O2–Cu(s)": [2.2]}, "own_bonds_Å": {"N1–O2": 1.52}, "bader_charge_e": -2.48, "bader_charges_e": {"N1": -1.52, "O2": -0.96}, "work_function_eV": {"clean": 4.6, "with_it": 4.62}, "d_band_centre_of_the_bonded_atoms_when_clean_eV": -3.3, "largest_move_of_a_slab_atom_Å": 0.67, "wavenumbers_cm-1": "248 267 400 459 559 625", "poses_and_their_eV_above_it_on_the_structures_mesh": [["N to 3 Al; O to 1 Al and 1 Cu", 0.0], ["N to 3 Al; O to 1 Al", 0.18]], "structure_Å": "N1 0.00 0.00 -0.17; O2 1.20 0.37 0.69; Al(s) 0.87 -0.37 -1.89; Al(s) -1.33 1.38 -0.36; Al(s) -1.00 -1.72 0.04; Cu(s) 2.96 -0.51 -0.29; Al(s) 1.67 2.01 -0.01"}, "run_times": ["a search for a fragment's poses with the learned potential PET-MAD (74 atoms): 194 s on 16 vCPUs (AMD EPYC).", "relaxations with a learned potential, and not DFT (74 atoms): 7 s on one shared H100.", "rev-vdW-DF2 relaxation of a slab, 3 runs (72 to 74 atoms): 36 to 53 s each on 16 vCPUs (AMD EPYC, Intel Xeon).", "rev-vdW-DF2 single point on a slab, with a search for lower electronic states, 3 runs (72 to 74 atoms): 13 to 312 s each on 16 vCPUs (AMD EPYC, Intel Xeon).", "r²SCAN+rVV10 single point on a slab, with a search for lower electronic states, 2 runs (72 to 74 atoms): 90 to 148 s each on 16 vCPUs (AMD EPYC, Intel Xeon).", "optB88-vdW single point on a slab, with a search for lower electronic states, 2 runs (72 to 74 atoms): 31 to 34 s each on 16 vCPUs (AMD EPYC).", "RPBE single point on a slab, with a search for lower electronic states, 2 runs (72 to 74 atoms): 28 to 50 s each on 16 vCPUs (AMD EPYC, Intel Xeon).", "rev-vdW-DF2 force constants of an adsorbate by finite differences in the DFT code (74 atoms): 269 s on 16 vCPUs (Intel Xeon)."]}